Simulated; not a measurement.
{"formula": "TiMo4Cr", "space_group": "C2/m", "property": "orbital make-up of the electronic states", "method": {"name": "r²SCAN, with Löwdin's projections of the states", "program": "our DFT code", "known_error": "In our tests on 61 crystals, our DFT code and VASP agreed within 0.05 eV on a centre and 1 point on a share nine times in ten, but another choice of orbitals often changes a share by 10 to 60% of itself, and typically moves a centre by 0.1 eV, or by 0.3 for an early metal's d and 0.7 for a metal's p."}, "notes": ["Our DFT code projects the states on free atoms' orbitals, made orthogonal by Löwdin's method, and our own script averages over energy, so counts and shares are approximate.", "A shell's centre is the mean energy of the middle 80% of its filled states, over all its element's atoms, and its marks are the means around their 10% and 90% points. Its count includes its share of the bonds, so a formally empty shell has one too.", "Energies are from the Fermi level, and states are counted down to −17 eV. A shell may have gaps between its marks, so its centre is a mean and needn't be a level. Weight in a distant band can pull a mark far out, and the centre too.", "Densities of states are of both spins, and are converged to about 5%, except beside narrow peaks and in dips. Those at the Fermi level are averaged over about 0.1 eV, so beside a steep edge they take in its tail.", "The rest of the states lies in shells that aren't named, such as most elements' outer s, or in no orbital, as between the atoms. Most metals' empty p shells aren't projected on, so their neighbours' counts and shares take in part of that weight.", "The remaining notes are on the crystal's structure and ground state.", "r²SCAN puts the magnetic metals Cr, Fe and Co too low in energy beside many of their compounds, so one that has been made can seem unstable, most of all where that element is among its competing phases.", "r²SCAN can give a metal moments that are too large, or that the real one lacks, and can choose the wrong order."], "values": {"filled_shells": {"Ti 3d": {"electrons_per_atom": 2.8, "centre_eV": -1.8, "lower_mark_eV": -3.9, "upper_mark_eV": -0.3}, "Mo 4d": {"electrons_per_atom": 5.2, "centre_eV": -2.54, "lower_mark_eV": -4.2, "upper_mark_eV": -0.8}, "Cr 3d": {"electrons_per_atom": 5.1, "centre_eV": -1.77, "lower_mark_eV": -3.6, "upper_mark_eV": -0.5}}, "states_at_the_fermi_level_per_eV_per_atom": 0.55, "mean_states_per_eV_per_atom_in_ranges_from_the_fermi_level": {"−1.5 to 0 eV": 1.11, "−0.3 to 0 eV": 0.68, "0 to 0.3 eV": 0.53, "0 to 1.5 eV": 0.79}, "shares_at_the_fermi_level_percent": {"Mo 4d": 44, "Ti 3d": 19, "Cr 3d": 19, "the rest": 18}, "states_at_the_fermi_level_per_eV_per_atom_of_its_element": {"Ti 3d": 0.63, "Mo 4d": 0.36, "Cr 3d": 0.61}}, "structure": {"cell": {"a": 9.31, "b": 4.393, "c": 5.381, "beta": 125.1}, "sites": [["Ti", "2a", 0, 0, 0], ["Mo", "4i", 0.329, 0, 0.6591], ["Mo", "4i", 0.3372, 0, 0.1666], ["Cr", "2c", 0, 0, 0.5]], "relaxed_in": "r²SCAN", "starting_structure": "a calculated one from the Alexandria database"}, "ground_state": {"method": "r²SCAN", "program": "our DFT code", "energy_above_hull_meV_per_atom": 103, "magnetic_order": "antiferromagnetic"}, "notes_on_the_results": {"notes": ["Within 1.5 eV of the Fermi level the density of states, per eV and atom and averaged over about 0.1 eV, is highest (1.56) at −1.30 eV. Within 1.5 eV of the Fermi level it is lowest (0.51) at +0.15 eV."]}, "run_times": {"this_property": ["Our DFT code, r²SCAN single point with density of states (12 atoms, 280 k-points, 1,620-point k-mesh for the density of states, spin-polarised): 2.3 min on 16 vCPUs (AMD EPYC)."]}}